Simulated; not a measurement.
{"formula": "Sr2NiPdN", "space_group": "P4/mmm", "property": "optical response and colour of a metal", "method": {"name": "r²SCAN", "program": "dft", "known_error": "In our tests on 21 metals, its reflectance near 633 nm missed the measured one by 4 percentage points in the median, but by 19 to 28 in copper, TiN and AuAl₂, and in an earlier test by 38 in VN."}, "notes": ["The spectrum is that of independent particles, without local fields or spin–orbit coupling. The free electrons' damping isn't calculated, but taken as 0.1 eV. The transitions between bands are smeared by 0.1 eV, and their lifetimes, which would smooth peaks and dips, are left out.", "A reflectance is a flat surface's at normal incidence, and the colour is that of its mirror reflection in daylight. They and ε are means over polarisations. The film is free-standing and has that mean ε, and the sunlight is AM1.5G. The sphere is far smaller than the wavelength, and a value for a range is a mean over photon energy.", "The lowest plasmon is taken as the first energy at which ε₁ rises through zero with an ε₂ under 2, or under 5 if that zero is sharp. The strongest peak of energy loss can lie far higher."], "caution": "Some of these results are doubtful; see the notes after them.", "structure": {"cell": {"a": 5.349, "c": 3.537}, "sites": [["Sr", "2e", 0, 0.5, 0.5], ["Ni", "1a", 0, 0, 0], ["Pd", "1c", 0.5, 0.5, 0], ["N", "1b", 0, 0, 0.5]], "relaxed_in": "r²SCAN", "starting_structure": "a calculated one from the Alexandria database"}, "values": {"unscreened_plasma_energy_of_free_electrons_eV": 3.21, "least_unscreened_plasma_energy_over_polarisations_eV": 1.38, "polarisation_of_plasmon_and_onset": "along c", "lowest_plasmon_eV": 4.45, "interband_onset_eV": null, "width_of_clear_window_above_plasmon_eV": 0.0, "reflectance_percent": {"450 nm": 51, "550 nm": 50, "633 nm": 47, "650 nm": 47}, "permittivity_at_633_nm": {"ε1": 6.0, "ε2": 14}, "interband_ε2": {"0.5 eV": 22, "0.75 eV": 7.0, "1 eV": 9.8, "1.25 eV": 9.5, "1.5 eV": 11, "2 eV": 14, "3 eV": 8.0, "5 eV": 3.0}, "colour_CIELAB": {"L*": 76, "a*": -2, "b*": -1, "C*": 3}, "sunlight_absorbed_by_an_opaque_piece_percent": 51, "daylight_through_a_10_nm_film_percent": 30, "width_of_hyperbolic_range_eV": 0.81, "absorption_of_a_small_sphere_in_water_um2_per_um3": {"400 to 700 nm": 23, "700 to 1350 nm": 4.7}, "mean_interband_ε2_from_800_to_2500_nm": 9.9}, "ground_state": {"method": "r²SCAN", "program": "dft", "energy_above_hull_meV_per_atom": 51, "magnetic_order": "none"}, "notes_on_the_results": {"notes": ["The free electrons' plasma energy is 3.21 eV (1.4 across c and 5.2 along c). The plasmon is given for light polarised along c, where the crystal conducts best. With the transitions between bands, the lowest plasmon lies at 4.45 eV, where that polarisation's ε₁ rises through zero and ε₂, with the free electrons' part, is 2.4. With such a loss a zero counts only if its width is under a fifth of its energy, and this one's width is 0.57 eV. By axis, the lowest plasmons are: none under 8 eV (a zero at 0.40 eV is too damped) across c and 4.45 eV along c.", "Up to 8 eV, the mean ε₂ of the transitions between bands has local peaks of 15 at 2.3 eV and 3.2 at 6.6 eV. For light polarised along c, the ε₂ of the transitions between bands is already over 1 at 0.3 eV, the lowest energy that is looked at, so no onset is given. It is over 1 at the plasmon, so no clear window, in which it would stay under 1, opens there.", "At 633 nm, by axis, ε is 11 + 15i across c and −4.6 + 11i along c. Depending on the polarisation, it reflects 44% across c and 54% along c, a contrast of 11 points by the unrounded values.", "Between 0.5 and 5 eV, a small sphere of it in water absorbs with its most prominent peak at 4.24 eV, where its cross-section for each volume is 97 μm² per μm³ and ε is −1.4 + 3.3i. The sphere's plasmon needs ε₁ near −3.5 and a small ε₂.", "From 0.66 eV to 1.47 eV the crystal is hyperbolic: ε₁ is negative for one polarisation and positive for another, and in both larger in size than ε₂. The loss matters least at 0.78 eV, where ε is 9.1 + 4.6i across c and −37 + 19i along c. Its lower end is set by the positive ε₁, and just beyond it ε is 7.1 + 7.1i across c. Its upper end is set by the negative ε₁, and just beyond it ε is −11 + 12i along c.", "Its free electrons move almost only along one direction. Such a metal often opens a gap by a Peierls distortion, which needs a larger cell or less symmetry than the relaxation allows."]}, "run_times": {"this_property": ["r²SCAN single point with independent-particle optics (5 atoms, 588 k-points, 294-point k-mesh for the optics, 81 bands, k·p interpolation between the k-points): 52 s on 4 vCPUs (AMD EPYC)."]}}